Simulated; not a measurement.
{"formula": "EuCl2F", "space_group": "C2/c", "property": "orbital make-up of the electronic states", "method": {"name": "r²SCAN, with Löwdin's projections of the states", "program": "our DFT code", "known_error": "In our tests on 61 crystals, our DFT code and VASP agreed within 0.05 eV on a centre and 1 point on a share nine times in ten, but another choice of orbitals often changes a share by 10 to 60% of itself, and typically moves a centre by 0.1 eV, or by 0.3 for an early metal's d and 0.7 for a metal's p."}, "notes": ["Our DFT code projects the states on free atoms' orbitals, made orthogonal by Löwdin's method, and our own script averages over energy, so counts and shares are approximate.", "A shell's centre is the mean energy of the middle 80% of its filled states, over all its element's atoms, and its marks are the means around their 10% and 90% points. Its count includes its share of the bonds, so a formally empty shell has one too.", "What a shell has below the lowest energy that is counted, as in the 2s bands of N, O and F, is left out, so its count can be short.", "Energies are from the valence-band top, and states are counted down to −12 eV. A shell may have gaps between its marks, so its centre is a mean and needn't be a level. Weight in a distant band can pull a mark far out, and the centre too.", "The shares of the highest filled and the lowest empty state are means over any states that are degenerate with them. Those within 0.3 eV can differ, since a flatter band nearby can outweigh that state.", "The rest of the states lies in shells that aren't named, such as most elements' outer s, or in no orbital, as between the atoms. Most metals' empty p shells aren't projected on, so their neighbours' counts and shares take in part of that weight.", "The d shell of Eu is wide enough to take in part of the neighbours' states, so its weight in the filled states can be too high.", "These states are calculated without spin–orbit coupling, which would split Eu 4f.", "The remaining notes are on the crystal's structure and ground state.", "r²SCAN puts Eu's filled 4f levels too high, which narrows the gap of a compound of divalent Eu or closes it, and its volume can be 5% too small. It also binds trivalent Eu too weakly, by about 0.6 eV for each Eu atom beyond its usual error, in our test against measurement.", "Beside the open 4f shell of trivalent Ce, Eu or Yb, the gap in r²SCAN usually opens at the 4f levels, and was 4 to 8 times too narrow in our tests on five oxides.", "r²SCAN can choose the wrong magnetic order, or give one to a crystal that really has none."], "caution": "The crystal's structure or ground state is in some doubt; see the notes after the results.", "values": {"filled_shells": {"Eu 5d": {"electrons_per_atom": 1.1, "centre_eV": -2.62, "lower_mark_eV": -3.9, "upper_mark_eV": -1.0}, "Eu 4f": {"electrons_per_atom": 6.2, "centre_eV": -1.17, "lower_mark_eV": -1.8, "upper_mark_eV": -0.6}, "Cl 3p": {"electrons_per_atom": 5.4, "centre_eV": -1.42, "lower_mark_eV": -2.8, "upper_mark_eV": -0.4}, "F 2p": {"electrons_per_atom": 5.5, "centre_eV": -3.31, "lower_mark_eV": -4.1, "upper_mark_eV": -1.9}}, "shares_within_0.3_eV_of_the_valence_band_top_percent": {"Cl 3p": 82, "Eu 4f": 15, "F 2p": 2, "Eu 5d": 1, "the rest": 1}, "shares_within_0.3_eV_of_the_conduction_band_bottom_percent": {"Eu 4f": 80, "Cl 3p": 15, "F 2p": 2, "Eu 5d": 1, "the rest": 1}, "shares_of_the_highest_filled_state_percent": {"Cl 3p": 85, "Eu 4f": 9, "F 2p": 4, "Eu 5d": 1, "the rest": 1}, "shares_of_the_lowest_empty_state_percent": {"Eu 4f": 84, "Cl 3p": 14, "Eu 5d": 1}, "other_spins_edge_below_the_valence_band_top_eV": 0.15, "other_spins_edge_above_the_conduction_band_bottom_eV": 4.09, "top_and_bottom_have_opposite_spins": false}, "structure": {"cell": {"a": 9.138, "b": 5.915, "c": 6.905, "beta": 110.25}, "sites": [["Eu", "4e", 0, 0.2356, 0.25], ["Cl", "8f", 0.1901, 0.4798, 0.6015], ["F", "4a", 0, 0, 0]], "relaxed_in": "r²SCAN", "starting_structure": "a calculated one, made by putting other elements into a structure from the Materials Project or the Crystallography Open Database and relaxing it with the learned potential PET-OMat"}, "ground_state": {"method": "r²SCAN", "program": "our DFT code", "energy_above_hull_meV_per_atom": 31, "magnetic_order": "ferromagnetic", "kind_of_order_is_decided_in_this_method": false}, "notes_on_the_results": {"notes": ["The remaining notes are on the crystal's structure and ground state.", "Its Eu has a moment of about 6 μB, which marks it as trivalent, or nearly so. The real trivalent ion has no moment in its ground state, since its orbital moment, which is left out here, cancels its spin. r²SCAN also puts its one empty majority-spin 4f level at or just above the Fermi level, which closes any real gap or makes it far too narrow.", "The magnetic order is undecided, since the lowest states are too close to rank with confidence."]}, "run_times": {"this_property": ["Our DFT code, r²SCAN single point with density of states (8 atoms, 294 k-points, 1,296-point k-mesh for the density of states, spin-polarised): 74 s on 16 vCPUs (Intel Xeon)."]}}